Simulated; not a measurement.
{"material": "amorphous SiO₂/largely crystalline HfO₂ with an oxide layer of 75% Ga and 25% Mo", "family": "dipole layers between amorphous silica and largely crystalline hafnia", "design": {"dopant": "Mo", "codopant": "Ga", "share": 75}, "added_cations_1e14_per_cm2": {"Ga": 5.44, "Mo": 1.81}, "method": "Learned potentials made this structure. NEP89 quenched the two films, and PET-MAD relaxed them, and then, with every mass set to 25 u, melted the middle of the stack at 5000 K, held it at 3200 K for 4.5 ps, cooled it to 1400 K in 9 ps and then to 100 K, and relaxed it. r²SCAN at 500 eV (PAW, Γ point, dipole correction) then relaxed it for up to 12 steps, towards 0.12 eV/Å. Atoms tagged 0 stayed where the potentials put them, and those tagged 2 moved as one body. The undoped stacks' and crystalline oxides' values were calculated beforehand in the DFT code, with the same PAW files. A threshold shift is the vacuum step of a blank, which is the same stack with a layer of HfO₂, less this stack's.", "check_against_measurements": "This method missed its check: for six elements, differences between mean shifts were 0.32 V off, where 0.25 was allowed and predicting no change gives 0.44. That supports a large change's direction, and not its size. The other quantities are unchecked. No measured shift was compared for Ga. No measured shift was compared for Mo.", "limits": "There is no silicon channel, gate metal or fixed charge, and the layer was put at the interface by hand. The potentials have no explicit long-range electrostatics. PET-MAD's energies favour large dipoles more than r²SCAN's do, so it probably exaggerates differences between layers. The slab's free faces can set its gap. The melt's height is fixed by an assumed volume for each oxide, which the added thickness mostly repeats.", "note": "This is one small glass. Its step scatters from glass to glass by 0.6 to 1.2 V, depending on the layer, so only the mean of many is a prediction. A state's shares are as the DFT code divides it among the atoms, and another division would give other shares.", "zero_of_the_shifts": "The blank only adds HfO₂ to HfO₂, which should shift nothing, yet its vacuum step lies 0.26 ± 0.05 V from that of the stack with no layer, for an unknown cause. So the zero of these shifts is unsure by about that much, and those from the blank were mostly more negative than the measured ones.", "threshold_shift_of_all_cells_V": {"mean": 0.204, "standard_error": 0.068, "cells": 126, "mean_from_the_stack_with_no_layer": 0.467}, "r2SCAN": {"vacuum_step_hafnia_less_silica_eV": -1.299, "slab_gap_eV": 3.061, "highest_filled_state_shares": {"O": 0.94, "Si": 0.01, "Hf": 0.0, "Ga": 0.05, "Mo": 0.0}, "lowest_empty_state_shares": {"O": 0.4, "Si": 0.0, "Hf": 0.06, "Ga": 0.0, "Mo": 0.53}, "threshold_shift_V": -0.097, "largest_force_left_eV_per_angstrom": 0.102, "dopants": {"Ga": {"effective_coordination_number": 4.02, "oxygen_bond_angstrom": 1.879, "share_of_its_oxygens_on_Si": 0.35, "share_of_its_oxygens_on_Hf": 0.55}, "Mo": {"effective_coordination_number": 3.97, "oxygen_bond_angstrom": 1.77, "share_of_its_oxygens_on_Si": 0.0, "share_of_its_oxygens_on_Hf": 0.75}}, "Si_O_Si_bridges": 43, "oxygens_on_one_Si": 10, "O_O_bonds": 0}, "structure_from_the_learned_potentials": {"cell_angstrom": [10.5, 10.5, 29.0], "elements": "O O Si O Si O O O O O Si Si O O O O O O O Si O O Si O O O O O Si O O O O Si O Si O Si O O Si O O O Si O O O Si O Si Si Si Si Si O O O O O O O O O Si Si Si Si O Si O Si O O O Hf O O O O O O O Hf Hf O O O O O Hf Hf O O O O O O Hf Hf O O Hf O Hf O O Hf Hf O Hf Hf O O Hf O Hf O O Hf O O O O O O Hf O Hf O O Hf O O O Hf O Hf Hf O O Hf Hf O O O O Ga O O O O O O O Ga Mo Mo Ga O Ga O O O Ga O Ga", "tags": "11101100100001111100010011001010101110101001101101000000001100000111111121221212111222211121221111211111122112211222122221212222112211121122211211111111111111111111111", "positions_angstrom": [[2.199, 3.418, 11.895], [10.201, 4.659, 9.442], [1.76, 0.565, 9.438], [2.556, 7.418, 8.675], [2.791, 1.895, 11.791], [4.349, 1.968, 12.33], [2.048, 0.667, 7.848], [3.734, 3.728, 5.914], [1.794, 9.468, 9.817], [0.396, 8.59, 7.63], [4.088, 7.032, 8.325], [5.14, 9.681, 6.796], [4.251, 5.845, 7.237], [8.741, 7.919, 14.662], [7.372, 5.533, 15.33], [7.914, 4.321, 12.627], [0.171, 7.306, 9.818], [0.696, 5.522, 11.667], [7.866, 5.01, 7.526], [4.957, 4.532, 6.599], [5.914, 10.472, 7.997], [8.176, 0.037, 9.348], [1.022, 4.642, 8.488], [4.654, 8.32, 7.535], [6.284, 1.525, 10.434], [6.249, 8.917, 10.077], [7.579, 8.41, 7.826], [7.849, 2.363, 8.265], [8.602, 1.803, 12.508], [9.134, 9.117, 5.754], [9.125, 0.259, 12.629], [1.551, 3.405, 7.576], [7.137, 4.229, 9.925], [1.189, 8.236, 8.979], [1.72, 1.043, 12.674], [10.137, 5.939, 10.487], [5.69, 10.261, 12.347], [7.139, 3.821, 8.345], [3.36, 5.755, 11.758], [9.204, 5.132, 5.382], [2.125, 4.889, 11.219], [6.347, 9.361, 5.72], [3.873, 10.435, 6.123], [2.22, 4.842, 9.586], [6.11, 8.843, 11.689], [7.524, 7.031, 5.639], [6.015, 5.69, 11.749], [0.384, 0.945, 10.174], [2.306, 0.413, 6.264], [2.94, 1.349, 10.26], [7.704, 5.474, 5.977], [7.001, 9.549, 8.82], [0.225, 5.644, 5.77], [2.143, 3.384, 6.034], [7.676, 8.526, 6.201], [5.615, 3.677, 7.816], [6.231, 4.824, 5.57], [2.024, 1.841, 5.531], [4.824, 6.55, 9.654], [8.696, 2.175, 10.927], [0.423, 7.21, 5.314], [0.58, 5.734, 7.364], [1.295, 9.807, 5.599], [1.266, 4.502, 5.206], [0.193, 8.676, 6.039], [4.708, 6.476, 11.265], [7.423, 5.067, 11.29], [7.792, 1.568, 9.722], [8.618, 6.123, 10.952], [5.795, 1.318, 11.972], [7.474, 8.289, 12.272], [7.344, 7.177, 15.187], [9.244, 7.034, 21.96], [4.566, 3.304, 16.8], [7.494, 9.787, 23.733], [5.747, 8.498, 23.354], [4.114, 0.653, 20.16], [2.249, 4.515, 21.77], [3.861, 3.424, 19.469], [3.998, 2.104, 23.792], [7.218, 3.376, 18.873], [4.4, 8.232, 16.826], [2.725, 2.786, 14.719], [9.25, 3.256, 23.358], [0.496, 0.671, 22.259], [5.752, 4.506, 21.773], [0.5, 2.105, 23.787], [8.882, 8.914, 18.768], [4.127, 5.856, 20.129], [7.34, 0.546, 20.143], [9.245, 8.499, 23.352], [0.777, 5.87, 16.896], [3.992, 9.789, 23.728], [7.496, 7.347, 23.78], [8.889, 0.543, 17.451], [7.34, 2.961, 15.966], [0.364, 9.603, 15.563], [2.559, 6.19, 18.101], [7.496, 5.916, 22.254], [5.649, 9.956, 19.55], [6.278, 8.016, 19.185], [0.391, 5.404, 20.105], [4.426, 7.147, 18.44], [0.486, 4.802, 15.281], [0.689, 3.017, 14.53], [3.993, 7.349, 23.78], [3.996, 4.544, 23.726], [2.395, 10.289, 19.504], [9.083, 9.141, 16.523], [0.492, 9.79, 23.724], [3.994, 5.918, 22.254], [8.002, 7.112, 18.631], [3.262, 9.79, 15.176], [7.5, 2.102, 23.795], [3.997, 0.671, 22.266], [0.498, 4.545, 23.721], [2.362, 4.739, 19.554], [5.75, 9.757, 21.775], [2.247, 7.037, 21.956], [5.75, 3.253, 23.36], [2.249, 1.785, 21.971], [10.038, 7.386, 17.177], [5.746, 7.031, 21.963], [6.031, 7.921, 14.652], [2.244, 9.761, 21.77], [9.248, 4.51, 21.77], [2.249, 3.256, 23.356], [5.749, 1.782, 21.978], [5.394, 9.521, 15.709], [5.931, 5.564, 18.039], [9.247, 1.785, 21.974], [7.498, 0.668, 22.267], [0.524, 0.208, 20.18], [7.691, 5.717, 20.138], [3.873, 8.775, 19.461], [2.245, 8.501, 23.349], [5.329, 3.894, 14.183], [5.586, 4.269, 19.68], [0.495, 5.92, 22.248], [7.501, 4.543, 23.728], [9.24, 9.76, 21.773], [9.176, 0.32, 19.449], [9.229, 4.236, 19.641], [0.497, 7.349, 23.776], [2.12, 1.256, 18.266], [0.245, 2.062, 16.086], [7.001, 1.901, 12.961], [0.74, 2.285, 17.801], [5.176, 1.092, 15.166], [1.875, 9.131, 17.796], [5.932, 0.112, 17.6], [7.45, 7.702, 16.764], [7.458, 10.142, 15.54], [9.544, 2.629, 13.502], [9.847, 2.377, 19.14], [7.178, 3.983, 14.227], [4.433, 2.726, 15.205], [1.97, 8.94, 16.04], [9.027, 8.788, 12.981], [0.197, 8.779, 12.348], [0.399, 10.496, 11.806], [1.13, 4.093, 18.015], [4.789, 7.932, 11.931], [1.889, 7.214, 15.67], [7.263, 4.412, 17.181], [8.878, 5.21, 17.858], [7.282, 1.155, 16.63]]}, "structure_after_r2SCAN": {"cell_angstrom": [10.5, 10.5, 29.0], "elements": "O O Si O Si O O O O O Si Si O O O O O O O Si O O Si O O O O O Si O O O O Si O Si O Si O O Si O O O Si O O O Si O Si Si Si Si Si O O O O O O O O O Si Si Si Si O Si O Si O O O Hf O O O O O O O Hf Hf O O O O O Hf Hf O O O O O O Hf Hf O O Hf O Hf O O Hf Hf O Hf Hf O O Hf O Hf O O Hf O O O O O O Hf O Hf O O Hf O O O Hf O Hf Hf O O Hf Hf O O O O Ga O O O O O O O Ga Mo Mo Ga O Ga O O O Ga O Ga", "tags": "11101100100001111100010011001010101110101001101101000000001100000111111121221212111222211121221111211111122112211222122221212222112211121122211211111111111111111111111", "positions_angstrom": [[2.308, 3.473, 11.885], [10.206, 4.639, 9.44], [1.825, 0.574, 9.44], [2.556, 7.418, 8.675], [2.906, 1.946, 11.777], [4.455, 2.004, 12.32], [2.048, 0.667, 7.848], [3.734, 3.728, 5.914], [1.804, 9.479, 9.799], [0.396, 8.59, 7.63], [4.088, 7.032, 8.325], [5.14, 9.681, 6.796], [4.251, 5.845, 7.237], [8.975, 7.946, 14.499], [7.612, 5.59, 15.213], [8.015, 4.338, 12.521], [0.186, 7.298, 9.815], [0.701, 5.512, 11.651], [7.866, 5.01, 7.526], [4.957, 4.532, 6.599], [5.914, 10.472, 7.997], [8.203, 0.022, 9.326], [1.022, 4.642, 8.488], [4.654, 8.32, 7.535], [6.345, 1.498, 10.442], [6.223, 8.97, 10.082], [7.579, 8.41, 7.826], [7.849, 2.363, 8.265], [8.717, 1.858, 12.443], [9.134, 9.117, 5.754], [9.239, 0.316, 12.576], [1.551, 3.405, 7.576], [7.118, 4.235, 9.912], [1.189, 8.236, 8.979], [1.811, 1.168, 12.707], [10.141, 5.932, 10.469], [5.79, 10.278, 12.422], [7.139, 3.821, 8.345], [3.364, 5.844, 11.743], [9.204, 5.132, 5.382], [2.156, 4.942, 11.204], [6.347, 9.361, 5.72], [3.873, 10.435, 6.123], [2.229, 4.858, 9.575], [6.179, 8.873, 11.695], [7.524, 7.031, 5.639], [6.04, 5.706, 11.741], [0.485, 1.03, 10.192], [2.306, 0.413, 6.264], [3.027, 1.332, 10.27], [7.704, 5.474, 5.977], [7.001, 9.549, 8.82], [0.225, 5.644, 5.77], [2.143, 3.384, 6.034], [7.676, 8.526, 6.201], [5.615, 3.677, 7.816], [6.231, 4.824, 5.57], [2.024, 1.841, 5.531], [4.842, 6.588, 9.659], [8.767, 2.196, 10.855], [0.423, 7.21, 5.314], [0.58, 5.734, 7.364], [1.295, 9.807, 5.599], [1.266, 4.502, 5.206], [0.193, 8.676, 6.039], [4.743, 6.519, 11.272], [7.439, 5.099, 11.24], [7.833, 1.554, 9.702], [8.615, 6.162, 10.874], [5.898, 1.331, 11.991], [7.6, 8.352, 12.153], [7.587, 7.23, 15.056], [9.523, 7.16, 21.757], [4.855, 3.43, 16.759], [7.774, 9.912, 23.53], [6.026, 8.623, 23.151], [4.389, 0.767, 19.953], [2.528, 4.64, 21.567], [4.108, 3.55, 19.343], [4.277, 2.23, 23.589], [7.488, 3.489, 18.723], [4.641, 8.362, 16.621], [2.953, 2.879, 14.711], [9.53, 3.381, 23.155], [0.775, 0.796, 22.056], [6.031, 4.631, 21.57], [0.779, 2.23, 23.584], [9.218, 8.999, 18.566], [4.405, 5.99, 19.926], [7.631, 0.646, 19.941], [9.524, 8.624, 23.149], [1.103, 5.969, 16.628], [4.271, 9.914, 23.525], [7.775, 7.472, 23.577], [9.166, 0.612, 17.246], [7.604, 3.03, 15.838], [0.648, 9.661, 15.321], [2.863, 6.302, 17.879], [7.775, 6.04, 22.05], [5.927, 10.065, 19.368], [6.561, 8.134, 18.997], [0.667, 5.523, 19.903], [4.706, 7.269, 18.234], [0.767, 4.858, 15.052], [0.919, 3.054, 14.316], [4.272, 7.474, 23.576], [4.275, 4.669, 23.522], [2.673, 10.42, 19.276], [9.386, 9.205, 16.319], [0.771, 9.915, 23.521], [4.274, 6.043, 22.05], [8.285, 7.227, 18.469], [3.539, 9.886, 14.91], [7.779, 2.228, 23.592], [4.276, 0.796, 22.063], [0.777, 4.67, 23.518], [2.632, 4.879, 19.344], [6.029, 9.882, 21.572], [2.526, 7.162, 21.753], [6.03, 3.378, 23.157], [2.528, 1.91, 21.768], [10.365, 7.466, 16.942], [6.025, 7.156, 21.76], [6.272, 7.958, 14.515], [2.523, 9.886, 21.567], [9.528, 4.635, 21.567], [2.528, 3.382, 23.153], [6.028, 1.907, 21.775], [5.644, 9.621, 15.492], [6.201, 5.681, 17.854], [9.526, 1.91, 21.771], [7.777, 0.793, 22.064], [0.81, 0.338, 19.972], [7.962, 5.831, 19.959], [4.152, 8.894, 19.25], [2.524, 8.626, 23.146], [5.533, 3.994, 14.116], [5.84, 4.387, 19.493], [0.774, 6.045, 22.045], [7.78, 4.668, 23.525], [9.519, 9.885, 21.57], [9.46, 0.416, 19.242], [9.508, 4.351, 19.449], [0.776, 7.474, 23.572], [2.4, 1.388, 18.043], [0.473, 2.15, 15.893], [7.126, 1.933, 12.924], [1.01, 2.413, 17.586], [5.428, 1.22, 15.088], [2.175, 9.28, 17.551], [6.22, 0.179, 17.408], [7.738, 7.786, 16.609], [7.724, 10.206, 15.33], [9.676, 2.699, 13.408], [10.12, 2.492, 18.924], [7.394, 4.012, 14.156], [4.662, 2.845, 15.17], [2.269, 9.026, 15.8], [9.162, 8.841, 12.846], [0.347, 8.851, 12.255], [0.519, 10.587, 11.811], [1.421, 4.216, 17.8], [4.867, 7.96, 11.967], [2.218, 7.297, 15.425], [7.527, 4.508, 17.034], [9.131, 5.328, 17.682], [7.555, 1.211, 16.433]]}, "run_times": ["melt and quench of 2 cells with the learned potential PET-MAD, 64 runs (167 atoms): 2,276 to 6,122 s each on 4 vCPUs (AMD EPYC, Intel Xeon).", "r²SCAN relaxation, 128 runs (167 atoms): 87 to 890 s each on 16 vCPUs (AMD EPYC, Intel Xeon).", "HSE06 single point, 4 runs (167 atoms): 673 to 1,024 s each on 16 vCPUs (AMD EPYC, Intel Xeon)."]}